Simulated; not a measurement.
{"formula": "Rb2CeBr6", "space_group": "P2_1/c", "property": "band gap", "method": {"name": "HSE06, without phonons or spin–orbit coupling, but for the values that name the coupling", "program": "dft", "known_error": "In our three tests on gaps that end in an empty f level, HSE06 without spin–orbit coupling lay 0 to 1.1 eV above the measured optical gap."}, "notes": ["The change that spin–orbit coupling makes to the gap is from HSE06 made self-consistent with it.", "Coordinates of k are in the reciprocal axes of the conventional cell.", "The remaining notes are on the crystal's structure and ground state.", "r²SCAN leaves the 4f electron of trivalent Ce at the Fermi level, which can make an insulator a metal. A partly filled 4f shell has several states in r²SCAN, and a calculation can end in one that is up to 0.1 eV per atom above the lowest."], "caution": "The crystal's structure or ground state is in some doubt; see the notes after the results.", "values": {"band_gap_eV": 2.7, "gap_type": "indirect", "valence_top_at": "Γ", "conduction_bottom_at": "zone-boundary point k = (0.5, 0, 0)", "least_direct_gap_eV": 2.73, "least_direct_gap_at": "Γ", "band_gap_with_spin_orbit_eV": 2.5, "gap_type_with_spin_orbit": "direct", "conduction_bottom_with_spin_orbit_at": "Γ", "least_direct_gap_with_spin_orbit_eV": 2.5}, "structure": {"cell": {"a": 7.612, "b": 7.716, "c": 13.246, "beta": 124.51}, "sites": [["Rb", "4e", 0.2645, 0.0449, 0.7515], ["Ce", "2a", 0, 0, 0], ["Br", "4e", 0.198, 0.0008, 0.2518], ["Br", "4e", 0.2353, 0.7088, 0.0242], ["Br", "4e", 0.3204, 0.2122, 0.0289]], "relaxed_in": "r²SCAN+rVV10", "starting_structure": "a calculated one from the Alexandria database"}, "ground_state": {"method": "r²SCAN+rVV10", "program": "dft", "energy_above_hull_meV_per_atom": 0, "band_gap_eV": 1.54, "magnetic_order": "none"}, "notes_on_the_results": {"notes": ["The remaining notes are on the crystal's structure and ground state.", "Its Ce comes out tetravalent, with no moment, which is doubtful in a compound without N, O, F or Cl: in our tests Ce was trivalent in all 30 such compounds that had a gap and a measured structure, though most of their formulas ask for that. So the real crystal, if it exists, may have moments on Ce, and then a narrower gap or none, whatever the method's usual error."]}, "run_times": {"this_property": ["HSE06 single point with band energies (18 atoms, 18 k-points, bands at 7 k-points): 3.9 min on 32 vCPUs (Intel Xeon).", "HSE06 single point with band energies (18 atoms, 8 k-points, bands at 5 k-points): 3.3 min on 16 vCPUs (Intel Xeon).", "r²SCAN+SOC single point with band energies (18 atoms, 12 k-points, with a search for the band edges over many further k-points): 22 s on 16 vCPUs (Intel Xeon).", "HSE06+SOC single point with band energies (18 atoms, 8 k-points, bands at 1 k-point): 9.0 min on 32 vCPUs (Intel Xeon).", "r²SCAN single point (18 atoms, 18 k-points): 17 s on 4 vCPUs (Intel Xeon).", "r²SCAN single point (18 atoms, 75 k-points): 8 s on 16 vCPUs (Intel Xeon).", "r²SCAN single point with band energies, 3 runs (18 atoms, 18 k-points): from 15 s (bands at 27 k-points) to 22 s (bands at 68 k-points) on 16 vCPUs (Intel Xeon), summing to 52 s.", "Together these used 8.1 vCPU-hours."]}}